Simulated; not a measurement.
{"formula": "Ti3MoCo2", "space_group": "P4/mmm", "property": "orbital make-up of the electronic states", "method": {"name": "r²SCAN, with Löwdin's projections of the states", "program": "our DFT code", "known_error": "In our tests on 61 crystals, our DFT code and VASP agreed within 0.05 eV on a centre and 1 point on a share nine times in ten, but another choice of orbitals often changes a share by 10 to 60% of itself, and typically moves a centre by 0.1 eV, or by 0.3 for an early metal's d and 0.7 for a metal's p."}, "notes": ["Our DFT code projects the states on free atoms' orbitals, made orthogonal by Löwdin's method, and our own script averages over energy, so counts and shares are approximate.", "A shell's centre is the mean energy of the middle 80% of its filled states, over all its element's atoms, and its marks are the means around their 10% and 90% points. Its count includes its share of the bonds, so a formally empty shell has one too.", "Energies are from the Fermi level, and states are counted down to −12 eV, or −17 for Ti 3d and Mo 4d. A shell may have gaps between its marks, so its centre is a mean and needn't be a level. Weight in a distant band can pull a mark far out, and the centre too.", "Densities of states are of both spins, and are converged to about 5%, except beside narrow peaks and in dips. Those at the Fermi level are averaged over about 0.1 eV, so beside a steep edge they take in its tail.", "The rest of the states lies in shells that aren't named, such as most elements' outer s, or in no orbital, as between the atoms. Most metals' empty p shells aren't projected on, so their neighbours' counts and shares take in part of that weight.", "The remaining notes are on the crystal's structure and ground state.", "r²SCAN puts the magnetic metals Cr, Fe and Co too low in energy beside many of their compounds, so one that has been made can seem unstable, most of all where that element is among its competing phases.", "r²SCAN can give a metal moments that are too large, or that the real one lacks, and can choose the wrong order."], "structure": {"cell": {"a": 3.062, "c": 9.047}, "sites": [["Ti", "1a", 0, 0, 0], ["Ti", "2g", 0, 0, 0.3275], ["Mo", "1d", 0.5, 0.5, 0.5], ["Co", "2h", 0.5, 0.5, 0.1575]], "relaxed_in": "r²SCAN", "starting_structure": "a calculated one from the Alexandria database"}, "values": {"filled_shells": {"Ti 3d": {"electrons_per_atom": 2.9, "centre_eV": -2.01, "lower_mark_eV": -3.8, "upper_mark_eV": -0.5}, "Mo 4d": {"electrons_per_atom": 5.6, "centre_eV": -1.93, "lower_mark_eV": -3.6, "upper_mark_eV": -0.5}, "Co 3d": {"electrons_per_atom": 7.8, "centre_eV": -2.44, "lower_mark_eV": -3.7, "upper_mark_eV": -1.2}}, "states_at_the_fermi_level_per_eV_per_atom": 0.7, "mean_states_per_eV_per_atom_in_ranges_from_the_fermi_level": {"−1.5 to 0 eV": 1.02, "−0.3 to 0 eV": 0.64, "0 to 0.3 eV": 0.71, "0 to 1.5 eV": 1.04}, "shares_at_the_fermi_level_percent": {"Ti 3d": 49, "Mo 4d": 22, "Co 3d": 12, "the rest": 18}, "states_at_the_fermi_level_per_eV_per_atom_of_its_element": {"Ti 3d": 0.69, "Mo 4d": 0.91, "Co 3d": 0.25}}, "ground_state": {"method": "r²SCAN", "program": "our DFT code", "energy_above_hull_meV_per_atom": 37, "magnetic_order": "antiferromagnetic"}, "notes_on_the_results": {"notes": ["Within 1.5 eV of the Fermi level the density of states, per eV and atom and averaged over about 0.1 eV, is highest (1.69) at +1.25 eV. Within 1.5 eV of the Fermi level it is lowest (0.55) at −0.30 eV."]}, "run_times": {"this_property": ["Our DFT code, r²SCAN single point with density of states (12 atoms, 432 k-points, 1,764-point k-mesh for the density of states, spin-polarised): 70 s on 16 vCPUs (AMD EPYC)."]}}